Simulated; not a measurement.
{"formula": "RuAuAl2", "space_group": "P4/mmm", "property": "Mössbauer parameters", "of": {"nucleus": "197Au"}, "method": {"name": "r²SCAN", "program": "dft", "known_error": "Those of linear gold(I) were 11 to 38% too small, and those of square-planar gold(III) up to 1.9 mm/s off, most of all where the measured one is near zero."}, "notes": ["Spin–orbit coupling is left out, which can move the gradients at and beside Au. In our tests it moved some heavy elements' by next to nothing, and Bi's in Bi₂Se₃ by over half.", "The line was fitted to shifts from −1.47 to +2.45 mm/s, so one outside that range may be further off."], "structure": {"cell": {"a": 3.134, "c": 5.857}, "sites": [["Ru", "1a", 0, 0, 0], ["Au", "1b", 0, 0, 0.5], ["Al", "2h", 0.5, 0.5, 0.2295]], "relaxed_in": "r²SCAN", "starting_structure": "a calculated one from the Alexandria database"}, "values": {"sites": {"Au": {"isomer_shift_mm_per_s": null, "quadrupole_splitting_mm_per_s": -2.3, "Vzz_1e21_V_per_m2": -21.7, "asymmetry": 0, "Vzz_axis": "along c (towards a neighbouring Ru)"}}}, "ground_state": {"method": "r²SCAN", "program": "dft", "energy_above_hull_meV_per_atom": 14, "magnetic_order": "none"}, "notes_on_the_results": {"notes": ["The parameters are for atoms at rest. Velocities are for the γ ray of 77.3 keV. The splitting has the sign of eQVzz, for the ground level's tabulated quadrupole moment Q of +547 mb (Stone, IAEA, INDC(NDS)-0833, 2021).", "At Au the isomer shift comes out as +3.60 mm/s.", "By Löwdin's projections in the DFT code, Au's d orbitals hold 9.56 electrons, and dxy + dx²−y² − (dxz + dyz)/2 − dz² is +0.04, with z along the axis of Vzz. These counts move charge from anions to cations, so they compare only between sites with like neighbours, and to about 0.03 electron. A positive imbalance makes Vzz more positive, but uneven p orbitals, which aren't counted, often outweigh it.", "The isomer shift is against a source in Pt, from the density at the nucleus by a straight line that is fitted to the measured shifts of 12 sites. It misses those by nearly a fifth of their range, so the shift isn't given as a value."]}, "run_times": {"this_property": ["r²SCAN single point with electric field gradients (4 atoms, 16,848 k-points): 56 s on 4 vCPUs (Intel Xeon).", "r²SCAN single point with electric field gradients on a coarser k-mesh as a check (4 atoms, 6,776 k-points): 29 s on 4 vCPUs (Intel Xeon).", "r²SCAN single point (4 atoms, 3,600 k-points): 10 s on 4 vCPUs (AMD EPYC).", "Together these used 6.3 vCPU-minutes."]}}